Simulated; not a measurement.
{"formula": "Cs2PbMnF6", "space_group": "Fm-3m", "property": "magnetic ground state among collinear orders", "method": {"name": "r²SCAN+U (U = 1.7 eV on Mn)", "program": "dft", "known_error": "On oxides and halides with a U in our tests, it told rightly whether a magnet has a net moment or is an antiferromagnet in 158 of 184, missed measured ordered moments by 0.3 μB on average, and gave an order to 10 of 11 that really have none. Its competing phases and elements may have used any of our builds. Put on one zero, their energies agreed within 0.13 meV per atom in nine of ten, but about one magnetic run in fifty ended in another state."}, "notes": ["The moments are spins alone, and a site's is that within a sphere whose radius is about 0.4 of its atom's shortest bond.", "The values with spin–orbit coupling rest on a further run, with no atom moved and the spins started along c. All the others leave it out.", "In our tests on five chlorides and bromides, the gap in r²SCAN with a U was up to 1.5 eV too narrow. We have tested no fluoride, whose gap may be several eV too narrow.", "With spin–orbit coupling a gap in r²SCAN+U is usually too narrow, so it needn't be nearer the real one than the gap without."], "caution": "Some of these results are doubtful; see the notes after them.", "structure": {"cell": {"a": 9.131}, "sites": [["Cs", "8c", 0.25, 0.25, 0.25], ["Pb", "4a", 0, 0, 0], ["Mn", "4b", 0.5, 0.5, 0.5], ["F", "24e", 0.2671, 0, 0]], "relaxed_in": "r²SCAN+U (U = 1.7 eV on Mn)", "starting_structure": "a guess, made by putting other elements into another crystal's structure, and relaxing or resizing it with learned potentials"}, "values": {"magnetic_order": "antiferromagnetic", "kind_of_order_is_decided_in_this_method": true, "net_moment_μB_per_formula_unit": 0.0, "site_moments_μB": {"Mn": [4.26, -4.26]}, "with_spin_orbit": {"sizes_of_spin_moments_μB": {"Mn": 4.26}}, "without_it_on_the_same_k_points": {"sizes_of_spin_moments_μB": {"Mn": 4.26}}, "list_of_orders": [{"order": "the ground state's order (spins opposed in half of the Mn–Mn pairs at 6.46 Å)", "energy_meV_per_magnetic_atom": -1.4}, {"order": "spins opposed in 2/3 of the Mn–Mn pairs at 6.46 Å", "energy_meV_per_magnetic_atom": 0.0}, {"order": "parallel spins", "energy_meV_per_magnetic_atom": 0}]}, "ground_state": {"method": "r²SCAN+U", "program": "dft", "energy_above_hull_meV_per_atom": 0}, "notes_on_the_results": {"notes": ["By their coarse meshes of k-points, the list's energies can be several meV off.", "Spins are opposed in half of the Mn–Mn pairs at 6.46 Å and in all at 9.13 Å. The spins form alternating (111) layers, 5.3 Å apart. With its spins parallel, the net moment is 5.00 μB per formula unit, which counts the spin outside the spheres too.", "This is the lowest state found from three collinear starts. The list's distances and energies, per Mn, are from rougher runs with fewer k-points, on the structure relaxed from parallel spins. With the full k-points, and relaxed only where that promised a gain, this state lies 1.4 meV per Mn below parallel spins. Relaxing this order promised next to no gain, so its structure is the one to which the parallel start relaxed."]}}